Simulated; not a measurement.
{"formula": "LiInP2O7", "space_group": "P2_1", "property": "spontaneous polarisation and its reversal", "method": {"name": "r²SCAN, by the Berry phase along a path from a relaxed non-polar structure, at 0 K", "program": "The DFT code, with our own scripts for that structure, the path, the branch and the barrier", "known_error": "The error of these figures isn't known, since our tests against measurement counted no such run."}, "notes": ["Of six far references that were found, DFT was given only the one that a learned potential, PET-OMat, chose after relaxing each itself. No value here is the potential's.", "References were sought only in the crystal's primitive cell. An antipolar order that needs a larger cell wasn't tried, and could lie far lower, even below the crystal.", "The search can miss a real ferroelectric, as in our tests it did NaNO₂, which reverses by turning its groups.", "The remaining notes are on the crystal's structure and ground state.", "The gap in r²SCAN is typically 20 to 30% too narrow, by our tests."], "caution": "Some of these results are doubtful; see the notes after them.", "structure": {"cell": {"a": 4.915, "b": 8.461, "c": 7.098, "beta": 109.65}, "sites": [["Li", "2a", 0.1883, 0, 0.1676], ["In", "2a", 0.2165, 0.3579, 0.2326], ["P", "2a", 0.2012, 0.0706, 0.5776], ["P", "2a", 0.4039, 0.6771, 0.0314], ["O", "2a", 0.0682, 0.5444, 0.3697], ["O", "2a", 0.1377, 0.1524, 0.3766], ["O", "2a", 0.2101, 0.8226, 0.9934], ["O", "2a", 0.2336, 0.5234, 0.0047], ["O", "2a", 0.3658, 0.9183, 0.5802], ["O", "2a", 0.3915, 0.1751, 0.0885], ["O", "2a", 0.4051, 0.1939, 0.7365]], "relaxed_in": "r²SCAN", "starting_structure": "a calculated one from the Materials Project"}, "values": {"spontaneous_polarisation_μC_per_cm2": null, "switching_barrier_upper_bound_meV_per_atom": null, "polar_well_depth_upper_bound_meV_per_atom": null, "ideal_switching_field_upper_bound_MV_per_cm": null}, "ground_state": {"method": "r²SCAN", "program": "dft", "energy_above_hull_meV_per_atom": 0, "magnetic_order": "none"}, "notes_on_the_results": {"notes": ["This run failed a check, so its figures are only in these notes, as calculated, and aren't given as values. The route that was found is so long and so high that it says little of the crystal's own polarisation.", "The polarisation came out as 15.5 μC/cm², along +b. The polarisation is the change from the reference, a non-polar structure halfway to the reversed crystal, on the one branch that the Berry phase follows over 11 points of a path from there to the crystal, which are interpolated and not relaxed. It is the charge that this route carries, and one that moves other atoms, or turns whole molecules, can give another size or the opposite sign.", "Relaxed with its symmetry held, the reference has space group P-1, and came out 31.7 meV per atom above the crystal.", "With its own axes and origin, it has a = 4.976 Å, b = 7.032 Å, c = 8.442 Å, alpha = 92.31°, beta = 91.83° and gamma = 108.84°, with Li at 1a (0, 0, 0), Li at 1h (0.5, 0.5, 0.5), In at 1b (0, 0, 0.5), In at 1e (0.5, 0.5, 0), P at 2i (0.0488, 0.6556, 0.7719), P at 2i (0.3791, 0.754, 0.3005), O at 2i (0.0907, 0.2984, 0.0784), O at 2i (0.1284, 0.8293, 0.666), O at 2i (0.1907, 0.8828, 0.3127), O at 2i (0.1936, 0.5202, 0.3314), O at 2i (0.293, 0.5763, 0.8015), O at 2i (0.4007, 0.2233, 0.5637) and O at 2i (0.4925, 0.7578, 0.1354).", "From the reference to the crystal, the crystal's sites move along the polarisation by Li +1.11, In −0.09, P1 −0.10, P2 +0.19, O1 −0.14, O2 +0.28, O3 +0.21, O4 +0.03, O5 −0.18, O6 0.00 and O7 −0.19 Å, measured from the mean of the O atoms. The largest shift in any direction is 1.38 Å, of Li.", "Barrier to reversal: at most 282 meV per atom, at 40% of the way from the crystal to the reference. The points between the two are interpolated and not relaxed, so the hump may be far smaller or absent on a better path, and another route could be easier. Without the hump, the barrier would be the reference's own height.", "Ideal switching field: at most 1981 MV/cm, from the path's steepest slope of the energy against the polarisation, with the whole crystal turning over at once. Real crystals switch at far lower fields, by moving the walls between domains, if they don't break down first.", "The path has a gap at every point that was calculated, and the reference's is 4.96 eV.", "The search found only far references, which take a large shear, or a shift of over 1.2 Å for some atom or 0.56 Å as a root mean square. A real crystal may well not switch by so long a route."]}, "run_times": {"this_property": ["The learned potential PET-OMat, screening of polarisation-switching paths (22 atoms, 6 paths): 50 s on 4 vCPUs (AMD EPYC).", "r²SCAN relaxation (22 atoms, 40 k-points, 13 steps): 35 s on 16 vCPUs (Intel Xeon).", "r²SCAN single point (22 atoms, 160 k-points): 8 s on 16 vCPUs (AMD EPYC).", "r²SCAN single point with band energies (22 atoms, 40 k-points, bands at 154 k-points): 10 s on 16 vCPUs (AMD EPYC).", "r²SCAN single point with band energies (22 atoms, 40 k-points, bands at 7 k-points): 9 s on 4 vCPUs (AMD EPYC).", "r²SCAN single point with Berry-phase polarisation, 10 runs (22 atoms, 60 k-points): 5 to 20 s each on 16 vCPUs, summing to 94 s.", "r²SCAN single point with Berry-phase polarisation (22 atoms, 60 k-points): 12 s on 4 vCPUs (AMD EPYC).", "Together these used 44 vCPU-minutes."]}}